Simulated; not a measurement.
{"formula": "MgCoFe4O8", "space_group": "R3m", "property": "piezoelectric response", "method": {"name": "r²SCAN+U (U = 2.3 eV on Co and 2.5 eV on Fe), from the Berry phases and stresses of strained cells, the Born charges and the vibrations at Γ, at 0 K, with those charges from Berry phases, and with the electronic permittivity in HSE06, in its magnetic order", "program": "dft", "known_error": "In our tests of r²SCAN on three crystals like wurtzite, d₃₃ was 2 to 20% from the measured one, and a soft crystal's coefficients, or those whose electrons' and atoms' parts largely cancel, can be much further off; none of those tests was on a magnet."}, "notes": ["Perturbation theory here doesn't take r²SCAN with spin, so the electronic permittivity, on which k² and g rest in part, is HSE06's. In our tests HSE06's electronic permittivity was 5% below the measured one in MnO, and 7 to 25% below PBEsol+U's in four oxides.", "The coefficients are the independent ones of one domain, in Voigt's notation, with x along a and y in the plane of a and b. e is for a held strain, and d for a free crystal. Both change sign in the inverted crystal.", "The remaining notes are on the crystal's structure and ground state.", "In our tests on oxides, the gap in r²SCAN with a U missed measured ones by 0.5 eV on average, and was about as often too wide as too narrow.", "r²SCAN+U can choose the wrong magnetic order, or give one to a crystal that really has none."], "caution": "Some of these results are doubtful; see the notes after them.", "structure": {"cell": {"a": 5.946, "c": 14.593}, "sites": [["Mg", "3a", 0, 0, 0], ["Co", "3a", 0, 0, 0.3772], ["Fe", "3a", 0, 0, 0.6217], ["Fe", "9b", 0.1691, 0.8309, 0.8318], ["O", "3a", 0, 0, 0.2417], ["O", "3a", 0, 0, 0.7538], ["O", "9b", 0.1545, 0.8455, 0.0888], ["O", "9b", 0.1745, 0.8255, 0.5783]], "relaxed_in": "r²SCAN+U (U = 2.3 eV on Co and 2.5 eV on Fe)", "starting_structure": "a calculated one from the Materials Project"}, "values": {"largest_longitudinal_e_C_per_m2": 0.2, "largest_longitudinal_d_pC_per_N": 0.9, "largest_shear_d_pC_per_N": 1.8, "size_of_hydrostatic_d_pC_per_N": 0.4, "largest_longitudinal_g_mV_m_per_N": 8.4, "largest_thickness_coupling_k2_percent": 0.1, "largest_shear_thickness_coupling_k2_percent": 0.2, "largest_clamped_film_e31f_C_per_m2": 0.21, "largest_harvesting_figure_GPa": 0.32, "e_C_per_m2": {"e15": 0.06, "e22": -0.15, "e31": 0.0, "e33": -0.2}, "d_pC_per_N": {"d15": 0.4, "d22": -0.9, "d31": 0.2, "d33": -0.8}, "elastic_constants_GPa": {"C11": 301, "C12": 132, "C13": 118, "C33": 301, "C44": 65.8, "C14": 18.4}}, "ground_state": {"method": "r²SCAN+U", "program": "dft", "energy_above_hull_meV_per_atom": 13, "magnetic_order": "ferrimagnetic"}, "notes_on_the_results": {"notes": ["The longitudinal e is largest in size along c, at −0.20 C/m². Of that, −0.14 comes from the electrons with the atoms held, and −0.06 from the atoms' shifts, to which the vibration at 196 cm⁻¹ (73% Co and 15% O, by kinetic energy) gives −0.21.", "A plate's most nearly longitudinal thickness vibration has a coupling k² of up to 0.1%, with the plate's normal along c. Along it, the static permittivity with the cell held is 11.2, and the stiffness against stretching is 301 GPa. A shear thickness vibration's k² is up to 0.2%, with the normal along a. Its motion is along (x, y, z) = (0.00, 0.85, 0.52), with an e of 0.16 C/m² in size and a stiffness at zero field of 95.8 GPa. The static permittivity along that normal is 16.1.", "In a film that its substrate holds in the plane, the transverse coefficient e₃₁,f, which is the charge on its faces for a stretch in the plane, is up to 0.21 C/m² in size, with the film's normal along (x, y, z) = (0.00, −0.97, 0.24). With that normal, e₃₁,f is −0.21 C/m² for a stretch along (x, y, z) = (1.00, 0.00, 0.00), against −0.12 for one across that. Of the −0.21, −0.06 comes from the electrons with the atoms held, and −0.15 from the atoms' shifts, to which the vibration at 347 cm⁻¹ (96% O, by kinetic energy) gives −0.29. The harvesting figure e₃₁,f²/ε is up to 0.32 GPa, with the normal along (x, y, z) = (0.00, −0.96, 0.27), where the film's relative permittivity is 15.7.", "In size, the largest longitudinal d is 0.9 pC/N, along (x, y, z) = (0.00, −0.98, 0.19). The largest voltage coefficient g of a plate with electrodes on its faces, which is d over the free crystal's permittivity, both along its normal, is 8.4 mV m/N, along c. The largest shear coefficient of any cut is 1.8 pC/N in size, with the field along a, and the shear in a plane that contains the field. The hydrostatic coefficient, which is the polarisation that an equal pressure on all sides gives, is 0.4 pC/N in size. For a field along the polar axis, in whichever sense gives the larger result, the least of the three principal strain coefficients is −0.2 pC/N. That is no further from zero than its error of 0.8 pC/N, so its sign isn't settled.", "For comparison, the crystal was relaxed again and calculated wholly in PBEsol, with a U of 3.32 eV on Co and 3.5 eV on Fe. Its volume there is 0.8% smaller. Its gap on the k-mesh is then 0.75 eV. That gives a largest longitudinal e of 0.19 C/m² and d of 1.0 pC/N. That relaxation, and any run in PBEsol with phonons or Berry phases, count in this record's times, but not in its values."]}, "run_times": {"this_property": ["r²SCAN+U finite-difference Γ-point phonons with their ground state (14 atoms, 5×5×5 k-mesh, spin-polarised): 7.4 min on 16 vCPUs (Intel Xeon).", "r²SCAN+U single point with Berry-phase polarisation, 18 runs (14 atoms, spin-polarised): from 25 s to 1.7 min (both of those: 5×5×5 k-mesh) on 4 vCPUs (Intel Xeon), summing to 22 min.", "r²SCAN+U single point with Berry-phase polarisation, 10 runs (14 atoms, spin-polarised): from 21 s (5×5×5 k-mesh) to 57 s (6×6×6 k-mesh) on 16 vCPUs (Intel Xeon), summing to 5.5 min.", "HSE06 single point (14 atoms, 3×3×3 k-mesh, spin-polarised): 66 s on 16 vCPUs (Intel Xeon).", "HSE06 DFPT permittivity and Born charges with their ground state (14 atoms, 3×3×3 k-mesh, further k-points of its own for the field's response, spin-polarised): 5.5 min on 16 vCPUs (Intel Xeon).", "PBEsol+U single point, 6 runs (14 atoms, spin-polarised): from 6 s (50 k-points, light settings) to 26 s (400 k-points) on 4 vCPUs (AMD EPYC), summing to 82 s.", "PBEsol+U search for the lowest filling of the orbitals, 2 runs (14 atoms, 16 k-points, spin-polarised, light settings): 4 to 19 s each on 4 vCPUs (AMD EPYC).", "PBEsol+U relaxation (14 atoms, 5×5×5 k-mesh, spin-polarised, 5 steps): 19 s on 4 vCPUs (AMD EPYC).", "PBEsol+U single point with band energies (14 atoms, 320 k-points, bands at 101 k-points, spin-polarised): 22 s on 16 vCPUs (AMD EPYC).", "PBEsol+U single point with band energies, 2 runs (14 atoms, 320 k-points, spin-polarised): 23 s (bands at 20 k-points) and 23 s (bands at 11 k-points) on 4 vCPUs (AMD EPYC).", "PBEsol+U DFPT Γ-point phonons, permittivity and Born charges with their ground state (14 atoms, 196 k-points, further k-points of its own for the field's response, spin-polarised): 3.1 min on 16 vCPUs (Intel Xeon).", "PBEsol+U single point with Berry-phase polarisation, 5 runs (14 atoms, 6×6×6 k-mesh, spin-polarised): 40 to 83 s each on 4 vCPUs (Intel Xeon), summing to 6.0 min.", "Together these used 8.2 vCPU-hours."]}}